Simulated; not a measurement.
{"formula": "K2HfBr6", "space_group": "P2_1/c", "property": "orbital make-up of the electronic states", "method": {"name": "r²SCAN+rVV10, with Löwdin's projections of the states", "program": "our DFT code", "known_error": "In our tests on 61 crystals, our DFT code and VASP agreed within 0.05 eV on a centre and 1 point on a share nine times in ten, but another choice of orbitals often changes a share by 10 to 60% of itself, and typically moves a centre by 0.1 eV, or by 0.3 for an early metal's d and 0.7 for a metal's p."}, "notes": ["Our DFT code projects the states on free atoms' orbitals, made orthogonal by Löwdin's method, and our own script averages over energy, so counts and shares are approximate.", "A shell's centre is the mean energy of the middle 80% of its filled states, over all its element's atoms, and its marks are the means around their 10% and 90% points. Its count includes its share of the bonds, so a formally empty shell has one too.", "Energies are from the valence-band top, and states are counted down to −17 eV. A shell may have gaps between its marks, so its centre is a mean and needn't be a level. Weight in a distant band can pull a mark far out, and the centre too.", "The shares of the highest filled and the lowest empty state are means over any states that are degenerate with them. Those within 0.3 eV can differ, since a flatter band nearby can outweigh that state.", "The rest of the states lies in shells that aren't named, such as most elements' outer s, or in no orbital, as between the atoms. Most metals' empty p shells aren't projected on, so their neighbours' counts and shares take in part of that weight.", "These states are calculated without spin–orbit coupling, which would split Br 4p and Hf 5d.", "The remaining notes are on the crystal's structure and ground state.", "The gap of a halide in r²SCAN+rVV10 is typically 25 to 35% too narrow, by our tests.", "With spin–orbit coupling a gap in r²SCAN+rVV10 is usually too narrow, so it needn't be nearer the real one than the gap without."], "structure": {"cell": {"a": 7.289, "b": 7.616, "c": 12.62, "beta": 124.66}, "sites": [["K", "4e", 0.2724, 0.0694, 0.7505], ["Hf", "2a", 0, 0, 0], ["Br", "4e", 0.1728, 0.0068, 0.2462], ["Br", "4e", 0.2257, 0.7138, 0.0335], ["Br", "4e", 0.3299, 0.1927, 0.0381]], "relaxed_in": "r²SCAN+rVV10", "starting_structure": "a calculated one from the Alexandria database"}, "values": {"filled_shells": {"K 3p": {"electrons_per_atom": 6.0, "centre_eV": -11.8, "lower_mark_eV": -11.8, "upper_mark_eV": -11.7}, "Hf 5d": {"electrons_per_atom": 2.5, "centre_eV": null, "lower_mark_eV": null, "upper_mark_eV": -1.6}, "Br 4p": {"electrons_per_atom": 5.5, "centre_eV": -1.24, "lower_mark_eV": -2.5, "upper_mark_eV": -0.2}}, "shares_within_0.3_eV_of_the_valence_band_top_percent": {"Br 4p": 99, "the rest": 1}, "shares_within_0.3_eV_of_the_conduction_band_bottom_percent": {"Hf 5d": 77, "Br 4p": 16, "the rest": 7}, "shares_of_the_highest_filled_state_percent": {"Br 4p": 99, "the rest": 1}, "shares_of_the_lowest_empty_state_percent": {"Hf 5d": 78, "Br 4p": 14, "the rest": 9}}, "ground_state": {"method": "r²SCAN+rVV10", "program": "our DFT code", "energy_above_hull_meV_per_atom": 0, "magnetic_order": "none"}, "notes_on_the_results": {"notes": ["Part of Hf 5d lies far down, among the s bands, which pull its lower mark down to −11.5 eV, and can pull its centre too, which comes out at −2.86 eV, so neither is given as a value.", "The highest energy at which K 3p holds most of the states is −11.75 eV, with no empty range between that and the next filled states.", "The remaining notes are on the crystal's structure and ground state.", "An estimate puts this formula's other structure higher. It rests on a stored DFT result in our DFT code's r²SCAN, shifted by a fit to the scale of our DFT code's r²SCAN+rVV10. Only the shift depends on a structure that a learned potential relaxed."]}, "run_times": {"this_property": ["Our DFT code, r²SCAN+rVV10 single point with density of states (18 atoms, 48 k-points, 384-point k-mesh for the density of states): 1.9 min on 16 vCPUs (Intel Xeon)."]}}